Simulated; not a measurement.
{"material": "amorphous Sr₁O₀.₆₁N₀.₂₆ on Ge", "family": "amorphous insulators on silicon, germanium and other cubic channels", "design": {"channel": "Ge", "host": "Sr", "guest": null, "share": 0.5, "nitrogen": 0.3}, "method": "Our DFT code. PAW at 500 eV. The learned potential PET-MAD quenches ten periodic stacks of the insulator and the channel, which r²SCAN relaxes for up to about eight steps. They line up the two sides' potentials in r²SCAN. The insulator's edges are medians over six cells of the glass alone, which PET-MAD quenches and r²SCAN relaxes, from PBE0 with 1/ε∞ of exact exchange in a snapshot of their vibrations. The channel's are HSE06's, with spin–orbit shifts. VASP gives ε∞, the channel's lattice and those shifts.", "check_against_measurements": {"summary": "This method failed its check, against internal photoemission from one group on 12 channels and photoemission from seven groups on silicon. Between channels, a change in the insulator's conduction edge over the channel's valence edge was 0.68 eV off (root mean square), where 0.5 was allowed and predicting no change gives 0.70. A change of insulator was 0.69 eV off for electrons, against 0.64, and 0.87 for holes, against 0.92. Without silica, both were about twice as far off as predicting no change. Against internal photoemission, the conduction edges of insulators other than silica lay 0.5 eV too low on silicon, on average, and 0.5 eV too high on germanium. Barriers for holes were 0.7 eV too high on average, and Al₂O₃'s and HfO₂'s on silicon 0.9 to 2.3 eV too high. Nine of the alloy channels weren't compared, SiGe among them. The channel's gap, which the barrier for electrons subtracts, is unchecked, as are the density, the permittivity and the bonds.", "properties": {}}, "no_result": "Only 0 of the 6 cells of the glass could be calculated.", "run_times": ["r²SCAN and HSE06 on the channel's crystal in our DFT code (8 atoms): 44 s on 16 vCPUs (Intel Xeon).", "melt, quench and vibrations of the glass with PET-MAD, 6 runs (101 atoms): 847 to 2,060 s each on 4 vCPUs (AMD EPYC, Intel Xeon).", "melt and quench of the insulator on the channel with PET-MAD, 10 runs (229 atoms): 488 to 1,131 s each on 16 vCPUs (AMD EPYC, Intel Xeon).", "r²SCAN relaxation of the stack in our DFT code, 10 runs (229 atoms): 560 to 2,512 s each on 16 vCPUs (AMD EPYC, Intel Xeon)."]}